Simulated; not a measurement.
{"molecule": "ZrF3(NH2)", "what": "How amidotrifluorozirconium ionises, takes up an electron and breaks into ions, in the gas", "formula": "H2F3NZr", "ligands": {"NH2": "amido"}, "about": "Each species is calculated as one molecule in vacuum, in its lowest form found. Molecules are chosen to fill series, and some have never been made.", "series": ["The ions of MF3(NH2), in the gas", "The ions of ZrF3X, in the gas", "The ions of ZrFₙ(NH2), in the gas", "The ions of ZrF₄₋ₙ(NH2)ₙ, in the gas", "Ions by the loss of F from MF3(NH2), in the gas", "Ions by the loss of F from ZrF3X, in the gas", "Ions by the loss of F from ZrFₙ(NH2), in the gas", "Ions by the loss of NH2 from MF3(NH2), in the gas", "Ions by the loss of X from ZrF3X, in the gas", "Ions by the loss of NH2 from ZrFₙ(NH2), in the gas"], "method": {"program": "PySCF 2.15.1, with density fitting. Our own code converges most of its orbitals, by direct minimisation, moves the atoms, and does some of its sums in a faster order.", "structures": "Relaxed in ωB97X-D3(BJ) and def2-TZVP (def2-SVP on C and H past 12 atoms), with core potentials beyond Kr, and with diffuse s and p functions for an anion. Differences of its forces gave the harmonic vibrations. Hirshfeld's charges and spins rest on spherical, spin-restricted Hartree–Fock atoms in their ground configurations, with fractional fillings.", "search": "A neutral's shapes, conformers and spins were searched with the learned potential OrbMol-v2, and then with DFT. Each ion was relaxed in its likely spins, first in def2-SVP, from the neutral's structure, from forms that the potential proposed and, with up to 8 atoms, from stretched and bent ones. It's the lowest form that any start reached, even if its bonds changed. Other isomers weren't searched for, and may lie lower.", "energies": "Differences of single points on those structures, with all electrons and scalar relativity (X2C), in x2c-TZVPPall with diffuse s, p and d functions (on H, x2c-TZVPall with a diffuse s). Each electronic state is the lowest found in ωB97X-D3(BJ), and the other methods start from it. Open shells are unrestricted, and so is a singlet where that was found to lower it. The main method is ωB97M-V, whose VV10 term is added after convergence, and B2GP-PLYP is a double hybrid. Each species has the spin that is lowest in ωB97M-V, unless all three other functionals put another lower. PBE0, and r²SCAN more so, tend to spread a hole or an extra electron too widely, which makes such ions too stable. An anion counts only if it holds its electron, in ωB97M-V and at its own structure, since the energy of one that doesn't depends on the basis.", "CCSD(T)": "On BHandHLYP's determinant of the same state, in x2c-QZVPPall with diffuse s to f functions (on H, x2c-TZVPPall with diffuse s and p). The empty orbitals are cut to the natural ones with fillings over about 10⁻⁴, and MP2 adds the rest. The valence is correlated, with the outer core of groups 1 to 12 and the filled d shell of groups 13 and 14. It isn't extrapolated to a complete basis.", "shared_terms": "Every method's value includes the same spin–orbit shift, from two-component X2C with Boettger's screening, in a split-valence basis, with 30% exact and 70% non-collinear Slater exchange, whose spin part is scaled where a transition metal's spin would otherwise change. In tests that scaling itself lowered a state by up to 0.14 eV (2% of an ionisation energy), and which states had it isn't recorded. The shift can also miss much of a degenerate level's lowering, which matters most in small radicals of heavy metals. Adiabatic values and thresholds are for 0 K, with the same unscaled zero-point energies. Vertical ones have none. An affinity is positive where the anion lies below the neutral.", "neutrals_whose_search_was_refined_in_PBE0-D3(BJ)_in_dft": ["ZrF3(NH2)", "ZrF3", "NH2"]}, "checks_against_measurements": ["On 24 measured vertical ionisation energies of transition metals' compounds (d⁰ and d¹⁰ halides and oxides, metallocenes and two carbonyls), ωB97M-V is off by a mean of 0.22 eV (2.3%), which passes the limit of 5% that was set beforehand, as do its trends. It had no case like this one, so this counts as unchecked.", "On 23 measured adiabatic ionisation energies of transition metals' compounds (small oxides, carbonyls, Cp compounds and three monofluorides), ωB97M-V is off by a mean of 0.22 eV (2.9%), which passes the limit of 5% that was set beforehand, as do its trends. It had no case like this one, so this counts as unchecked.", "On 36 measured adiabatic electron affinities of transition metals' compounds (mostly oxides and carbonyls, with only two halides), ωB97M-V is off by a mean of 0.20 eV (9.8%), which passes the limit of 12% that was set beforehand, as do its trends. It had no case like this one, so this counts as unchecked.", "On 14 measured vertical detachment energies (two thirds of them of metal halides' closed-shell anions), ωB97M-V is off by a mean of 0.13 eV (2.7%), but that is too few to judge. It gave no value for 1 more. Its mean signed error is -2.0%, and its largest is 0.22 eV. Its differences between related molecules are 17% off, and 5 of the 5 that are clearly not zero have the right sign. The other methods' mean errors are PBE0-D3(BJ) 11.1% on 14, r²SCAN-D4 15.0% on 14, B2GP-PLYP-D3(BJ) 5.4% on 14, CCSD(T) 1.2% on 14.", "On 16 measured thresholds of dissociative ionisation (of halomethanes, three hydrides and three carbonyls), ωB97M-V is off by a mean of 0.25 eV (2.1%), which passes the limit of 3% that was set beforehand, as do its trends. It had no case like this one, so this counts as unchecked.", "Vertical affinities and the other thresholds have no check of their own."], "check_of_the_search": "120 of these molecules, of up to 25 atoms, were drawn at random and calculated again from other starts, with twice the search. Of 63 main-group ones, 59 kept their ionisation energies and adiabatic affinity within 0.05 eV (about 0.5% of an ionisation energy), and in 1 a value changed by over 0.2 eV or only one search found the ion. Of 57 with a transition metal, 54 kept their ionisation energies and adiabatic affinity within 0.05 eV (about 0.5% of an ionisation energy), and in none a value changed by over 0.2 eV or only one search found the ion.", "check_in_a_second_code": "Psi4 1.11 repeated ωB97M-V's single points for 56 small molecules drawn at random, from its own first guess and with no search for the electronic state. Of 99 adiabatic ionisation energies and affinities, 88 agree within 0.02 eV (about 0.2% of an ionisation energy, or 1% of an affinity), and 9 differ by over 0.1 eV. In 8 of those Psi4's total energies are the higher, as they would be if it stopped in a higher state. The median difference is 0.3 meV. ", "ionisation": {"vertical_ionisation_energy": {"eV": {"ωB97M-V": 10.58, "PBE0-D3(BJ)": 10.46, "r²SCAN-D4": 10.33, "B2GP-PLYP-D3(BJ)": 10.55, "CCSD(T)": 10.63}, "agreement": "They agree on its sign, and span 0.30 eV (3% of ωB97M-V's).", "of_which_eV": {"spin–orbit": 0.0}}, "adiabatic_ionisation_energy": {"eV": {"ωB97M-V": 9.81, "PBE0-D3(BJ)": 9.72, "r²SCAN-D4": 9.64, "B2GP-PLYP-D3(BJ)": 9.79, "CCSD(T)": 9.84}, "agreement": "They agree on its sign, and span 0.20 eV (2% of ωB97M-V's).", "of_which_eV": {"zero-point": -0.02, "spin–orbit": 0.0}}, "the_ion's_relaxation_from_the_neutral's_structure_in_ωB97M-V_eV": -0.76, "the_orbital_that_is_emptied_in_ωB97M-V": {"percent_on": {"N 2p": 86, "Zr 4d": 8}, "rms_radius_Å": 1.2, "without_that_electron_it_is_a": "doublet"}}, "attachment": {"adiabatic_electron_affinity": {"eV": {"ωB97M-V": 0.22, "PBE0-D3(BJ)": 0.2, "r²SCAN-D4": 0.24, "B2GP-PLYP-D3(BJ)": 0.22, "CCSD(T)": 0.26}, "agreement": "They agree on its sign, and span 0.06 eV (27% of ωB97M-V's).", "of_which_eV": {"zero-point": 0.03, "spin–orbit": 0.0}}, "anion's_vertical_detachment_energy": {"eV": {"ωB97M-V": 1.5, "PBE0-D3(BJ)": 1.54, "r²SCAN-D4": 1.5, "B2GP-PLYP-D3(BJ)": 1.5, "CCSD(T)": 1.54}, "agreement": "They agree on its sign, and span 0.04 eV (3% of ωB97M-V's).", "of_which_eV": {"spin–orbit": 0.0}}, "the_extra_electron's_orbital_in_the_relaxed_anion_in_ωB97M-V": {"percent_on": {"Zr 4d": 54, "Zr 5s": 34, "beyond the free atoms' filled and partly filled shells": 6}, "rms_radius_Å": 1.9, "without_that_electron_it_is_a": "singlet"}, "notes": ["At the neutral's structure, ZrF3(NH2)⁻ isn't bound in these calculations, so no vertical affinity is given."]}, "breaking": {"a_threshold_is": "The least energy that an electron has to bring, for two parts at rest in their lowest forms. An ion can appear later than that, since no barrier or rate of breaking is calculated, and attachment happens only at the molecule's resonances, which aren't calculated either. A negative threshold means that the step gives out energy. To break a bond into neutrals or an ion pair, an electron usually has to excite the molecule first, which can take several eV more than the energy given. Only the breaks that are listed were calculated, and another, such as one within a ligand or the loss of H2 or HX, may need less.", "breaks": [{"parts": [{"species": "ZrF2(NH2)", "name": "amidodifluorozirconium", "spins": {"ZrF2(NH2)": "doublet", "ZrF2(NH2)⁺": "singlet", "ZrF2(NH2)⁻": "singlet"}, "in_ωB97M-V_eV": {"adiabatic ionisation energy": 7.04, "adiabatic electron affinity": 0.61}}, {"species": "F", "name": "fluorine atom", "spins": {"F": "doublet", "F⁺": "triplet", "F⁻": "singlet"}, "in_ωB97M-V_eV": {"adiabatic ionisation energy": 17.43, "adiabatic electron affinity": 3.34}}], "thresholds": [{"bond dissociation energy at 0 K": "ZrF3(NH2) → ZrF2(NH2) + F", "eV": {"ωB97M-V": 6.68, "PBE0-D3(BJ)": 6.52, "r²SCAN-D4": 6.64, "B2GP-PLYP-D3(BJ)": 6.67, "CCSD(T)": 6.69}, "agreement": "They agree on its sign, and span 0.17 eV (3% of ωB97M-V's).", "of_which_eV": {"zero-point": -0.06, "spin–orbit": 0.0}}, {"dissociative ionisation": "e⁻ + ZrF3(NH2) → ZrF2(NH2)⁺ + F + 2 e⁻", "eV": {"ωB97M-V": 13.72, "PBE0-D3(BJ)": 13.58, "r²SCAN-D4": 13.68, "B2GP-PLYP-D3(BJ)": 13.74, "CCSD(T)": 13.8}, "agreement": "They agree on its sign, and span 0.22 eV (2% of ωB97M-V's).", "of_which_eV": {"zero-point": -0.02, "spin–orbit": 0.0}, "dissociation_energy_of_ZrF3(NH2)⁺_into_these_in_ωB97M-V_eV": 3.91}, {"dissociative ionisation": "e⁻ + ZrF3(NH2) → ZrF2(NH2) + F⁺ + 2 e⁻", "eV": {"ωB97M-V": 24.11, "PBE0-D3(BJ)": 23.95, "r²SCAN-D4": 24.16, "B2GP-PLYP-D3(BJ)": 24.03, "CCSD(T)": 24.02}, "agreement": "They agree on its sign, and span 0.21 eV (1% of ωB97M-V's).", "of_which_eV": {"zero-point": -0.06, "spin–orbit": 0.0}, "dissociation_energy_of_ZrF3(NH2)⁺_into_these_in_ωB97M-V_eV": 14.3}, {"dissociative attachment": "e⁻ + ZrF3(NH2) → ZrF2(NH2)⁻ + F", "eV": {"ωB97M-V": 6.07, "PBE0-D3(BJ)": 6.0, "r²SCAN-D4": 6.19, "B2GP-PLYP-D3(BJ)": 6.02, "CCSD(T)": 5.94}, "agreement": "They agree on its sign, and span 0.25 eV (4% of ωB97M-V's).", "of_which_eV": {"zero-point": -0.1, "spin–orbit": 0.0}, "dissociation_energy_of_ZrF3(NH2)⁻_into_these_in_ωB97M-V_eV": 6.28}, {"dissociative attachment": "e⁻ + ZrF3(NH2) → ZrF2(NH2) + F⁻", "eV": {"ωB97M-V": 3.34, "PBE0-D3(BJ)": 3.3, "r²SCAN-D4": 3.35, "B2GP-PLYP-D3(BJ)": 3.31, "CCSD(T)": 3.35}, "agreement": "They agree on its sign, and span 0.05 eV (1% of ωB97M-V's).", "of_which_eV": {"zero-point": -0.06, "spin–orbit": 0.0}, "dissociation_energy_of_ZrF3(NH2)⁻_into_these_in_ωB97M-V_eV": 3.56}, {"ion pair": "e⁻ + ZrF3(NH2) → ZrF2(NH2)⁺ + F⁻ + e⁻", "eV": {"ωB97M-V": 10.38, "PBE0-D3(BJ)": 10.36, "r²SCAN-D4": 10.4, "B2GP-PLYP-D3(BJ)": 10.39, "CCSD(T)": 10.45}, "agreement": "They agree on its sign, and span 0.09 eV (1% of ωB97M-V's).", "of_which_eV": {"zero-point": -0.02, "spin–orbit": 0.0}}]}, {"parts": [{"species": "ZrF3", "name": "zirconium trifluoride", "spins": {"ZrF3": "doublet", "ZrF3⁺": "singlet", "ZrF3⁻": "singlet"}, "in_ωB97M-V_eV": {"adiabatic ionisation energy": 7.88, "adiabatic electron affinity": 1.01}}, {"species": "NH2", "name": "amino radical", "spins": {"NH2": "doublet", "NH2⁺": "triplet", "NH2⁻": "singlet"}, "in_ωB97M-V_eV": {"adiabatic ionisation energy": 11.11, "adiabatic electron affinity": 0.67}}], "thresholds": [{"bond dissociation energy at 0 K": "ZrF3(NH2) → ZrF3 + NH2", "eV": {"ωB97M-V": 4.36, "PBE0-D3(BJ)": 4.25, "r²SCAN-D4": 4.19, "B2GP-PLYP-D3(BJ)": 4.36, "CCSD(T)": 4.38}, "agreement": "They agree on its sign, and span 0.19 eV (4% of ωB97M-V's).", "of_which_eV": {"zero-point": -0.16, "spin–orbit": 0.0}}, {"dissociative ionisation": "e⁻ + ZrF3(NH2) → ZrF3⁺ + NH2 + 2 e⁻", "eV": {"ωB97M-V": 12.24, "PBE0-D3(BJ)": 12.17, "r²SCAN-D4": 12.05, "B2GP-PLYP-D3(BJ)": 12.3, "CCSD(T)": 12.31}, "agreement": "They agree on its sign, and span 0.26 eV (2% of ωB97M-V's).", "of_which_eV": {"zero-point": -0.13, "spin–orbit": 0.0}, "dissociation_energy_of_ZrF3(NH2)⁺_into_these_in_ωB97M-V_eV": 2.44}, {"dissociative ionisation": "e⁻ + ZrF3(NH2) → ZrF3 + NH2⁺ + 2 e⁻", "eV": {"ωB97M-V": 15.47, "PBE0-D3(BJ)": 15.35, "r²SCAN-D4": 15.27, "B2GP-PLYP-D3(BJ)": 15.44, "CCSD(T)": 15.5}, "agreement": "They agree on its sign, and span 0.23 eV (1% of ωB97M-V's).", "of_which_eV": {"zero-point": -0.22, "spin–orbit": 0.0}, "dissociation_energy_of_ZrF3(NH2)⁺_into_these_in_ωB97M-V_eV": 5.66}, {"dissociative attachment": "e⁻ + ZrF3(NH2) → ZrF3⁻ + NH2", "eV": {"ωB97M-V": 3.35, "PBE0-D3(BJ)": 3.35, "r²SCAN-D4": 3.37, "B2GP-PLYP-D3(BJ)": 3.34, "CCSD(T)": 3.25}, "agreement": "They agree on its sign, and span 0.12 eV (4% of ωB97M-V's).", "of_which_eV": {"zero-point": -0.17, "spin–orbit": 0.0}, "dissociation_energy_of_ZrF3(NH2)⁻_into_these_in_ωB97M-V_eV": 3.57}, {"dissociative attachment": "e⁻ + ZrF3(NH2) → ZrF3 + NH2⁻", "eV": {"ωB97M-V": 3.69, "PBE0-D3(BJ)": 3.71, "r²SCAN-D4": 3.66, "B2GP-PLYP-D3(BJ)": 3.71, "CCSD(T)": 3.65}, "agreement": "They agree on its sign, and span 0.06 eV (2% of ωB97M-V's).", "of_which_eV": {"zero-point": -0.17, "spin–orbit": 0.0}, "dissociation_energy_of_ZrF3(NH2)⁻_into_these_in_ωB97M-V_eV": 3.91}, {"ion pair": "e⁻ + ZrF3(NH2) → ZrF3⁺ + NH2⁻ + e⁻", "eV": {"ωB97M-V": 11.57, "PBE0-D3(BJ)": 11.63, "r²SCAN-D4": 11.51, "B2GP-PLYP-D3(BJ)": 11.65, "CCSD(T)": 11.59}, "agreement": "They agree on its sign, and span 0.14 eV (1% of ωB97M-V's).", "of_which_eV": {"zero-point": -0.14, "spin–orbit": 0.0}}]}], "notes": ["In ωB97M-V the lowest dissociative ionisation here is e⁻ + ZrF3(NH2) → ZrF3⁺ + NH2 + 2 e⁻, at 12.24 eV. It's the lowest in the other methods too.", "In ωB97M-V the lowest dissociative attachment here is e⁻ + ZrF3(NH2) → ZrF2(NH2) + F⁻, at 3.34 eV. Another is lower in CCSD(T)."]}, "structures": [{"species": "ZrF3(NH2)", "spin": "singlet", "in_ωB97X-D3(BJ)": {"parts": [{"part": "Zr", "count": 1, "Hirshfeld_charge_e": 0.97}, {"part": "F", "count": 3, "distances_Å": {"Zr–F": 1.909}, "Hirshfeld_charge_e": -0.28}, {"part": "NH2", "count": 1, "distances_Å": {"Zr–N": 2.019}, "Hirshfeld_charge_e": -0.14}], "angles_degrees": {"F–Zr–F": [108, 109, 114], "F–Zr–N": [108, 110]}, "zero_point_energy_eV": 0.825, "harmonic_wavenumbers_cm⁻¹": "19 155 163 170 181 199 477 498 653 661 673 676 1554 3570 3656", "atoms_Å": "Zr 0.000 0.000 0.000; F -0.649 1.561 -0.888; F 0.438 0.278 1.838; F 1.576 -0.612 -0.899; N -1.443 -1.409 -0.094; H -1.555 -2.183 0.549; H -2.167 -1.464 -0.799"}}, {"species": "ZrF3(NH2)⁺", "spin": "doublet", "⟨S²⟩_in_ωB97M-V": 0.75, "starts_relaxed": {"by the learned potential": 24, "by DFT": 8}, "in_ωB97X-D3(BJ)": {"parts": [{"part": "Zr", "count": 1, "Hirshfeld_charge_e": 1.21, "Hirshfeld_spin": 0.04}, {"part": "F", "count": 3, "distances_Å": {"Zr–F": 1.863}, "Hirshfeld_charge_e": -0.21, "Hirshfeld_spin": 0.0}, {"part": "NH2", "count": 1, "distances_Å": {"Zr–N": 2.304}, "Hirshfeld_charge_e": 0.42, "Hirshfeld_spin": 0.95}], "angles_degrees": {"F–Zr–F": [114, 115], "F–Zr–N": [103, 104, 105]}, "zero_point_energy_eV": 0.81, "harmonic_wavenumbers_cm⁻¹": "42 77 86 118 169 172 426 574 689 723 744 746 1556 3428 3508", "atoms_Å": "Zr 0.000 0.000 0.000; F -0.204 1.837 -0.235; F 1.668 -0.524 0.642; F -1.437 -0.836 0.841; N -0.016 -0.824 -2.152; H 0.251 -1.774 -2.432; H -0.282 -0.299 -2.992"}}, {"species": "ZrF3(NH2)⁻", "spin": "doublet", "⟨S²⟩_in_ωB97M-V": 0.75, "starts_relaxed": {"by the learned potential": 24, "by DFT": 8}, "in_ωB97X-D3(BJ)": {"parts": [{"part": "Zr", "count": 1, "Hirshfeld_charge_e": 0.41, "Hirshfeld_spin": 0.92}, {"part": "F", "count": 3, "distances_Å": {"Zr–F": 1.995}, "Hirshfeld_charge_e": -0.37, "Hirshfeld_spin": 0.02}, {"part": "NH2", "count": 1, "distances_Å": {"Zr–N": 2.106}, "Hirshfeld_charge_e": -0.3, "Hirshfeld_spin": 0.03}], "angles_degrees": {"F–Zr–F": [94, 95, 163], "F–Zr–N": [91, 140]}, "zero_point_energy_eV": 0.793, "harmonic_wavenumbers_cm⁻¹": "84 88 143 150 188 349 364 504 508 536 557 560 1536 3567 3661", "atoms_Å": "Zr 0.000 0.000 0.000; F -0.048 1.905 -0.589; F -0.867 0.358 1.760; F 1.294 -0.572 -1.407; N -1.087 -1.792 -0.210; H -1.018 -2.417 -1.001; H -1.911 -2.024 0.328"}}], "run_times": ["ωB97X-D3(BJ) relaxations of a neutral species, with its vibrations, and its single points in four functionals and with spin–orbit coupling, and its ions at that structure, its Hartree–Fock orbitals and its dipole in small fields, in PySCF, 5 runs (1 to 7 atoms): 14 to 460 s each on 4 vCPUs (AMD EPYC).", "CCSD(T) in a quadruple-zeta basis, in PySCF, 17 runs (4 to 7 atoms): 46 to 1,059 s each on 16 vCPUs (AMD EPYC, Intel Xeon).", "search over the ions' shapes, conformers and spins, with the learned potential OrbMol-v2, 4 runs (3 to 7 atoms): 16 to 26 s each on 4 vCPUs (AMD EPYC).", "ωB97X-D3(BJ) relaxations of a cation, with its vibrations, and its single points in four functionals and with spin–orbit coupling, in PySCF, 5 runs (1 to 7 atoms): 10 to 560 s each on 4 vCPUs (AMD EPYC).", "ωB97X-D3(BJ) relaxations of an anion, with its vibrations, and its single points in four functionals and with spin–orbit coupling, in PySCF, 5 runs (1 to 7 atoms): 13 to 791 s each on 4 vCPUs (AMD EPYC, Intel Xeon).", "search over shapes, conformers and spins, with the learned potential OrbMol-v2 (6 atoms): 18 s on 4 vCPUs (AMD EPYC).", "CCSD(T) in a quadruple-zeta basis, in PySCF, 6 runs (1 to 3 atoms): 7 to 10 s each on 4 vCPUs (AMD EPYC)."]}